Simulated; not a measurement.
{"formula": "MgTi3N", "space_group": "Cmcm", "property": "Bader charges", "method": {"name": "r²SCAN, with Bader's analysis of the density", "program": "our DFT code", "known_error": "In our tests on over 100 crystals, our DFT code's and VASP's mean charges of an element differed by 0.01 e in the median, and by about 0.3 e at most, in perchlorates, where our DFT code's match a calculation with all the electrons."}, "notes": ["Sites are numbered by element in the order of the structure's list, and are given only where an element's atoms differ by 0.05 e or more.", "A Bader charge is not an oxidation state: in a salt it's usually smaller, and in an alloy it also counts how the atoms share the space.", "Our own script averages the atoms' charges, and gives any maximum of the density on a bond between two like atoms of a non-metal or metalloid to those atoms.", "Electrons between the atoms, as in an electride, count as an atom's unless the density has a maximum there."], "values": {"mean_charges_e": {"Mg": 1.28, "Ti": 0.34, "N": -2.3}, "charges_of_unlike_sites_e": {"Ti1": 0.25, "Ti2": 0.39}, "mean_basin_volumes_Å3": {"Mg": 7.6, "Ti": 18.0, "N": 13.8}}, "structure": {"cell": {"a": 3.044, "b": 11.653, "c": 8.499}, "sites": [["Mg", "4c", 0, 0.2552, 0.25], ["Ti", "4c", 0, 0.9787, 0.25], ["Ti", "8f", 0, 0.3856, 0.5273], ["N", "4a", 0, 0, 0]], "relaxed_in": "r²SCAN", "starting_structure": "a calculated one from the Alexandria database"}, "ground_state": {"method": "r²SCAN", "program": "our DFT code", "energy_above_hull_meV_per_atom": 108, "magnetic_order": "none"}, "run_times": {"this_property": ["Our DFT code, r²SCAN single point with Bader charges (10 atoms, 648 k-points): 95 s on 4 vCPUs (Intel Xeon)."]}}